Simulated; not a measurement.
{"formula": "LiCdNp2O8", "space_group": "Cmm2", "property": "electric field gradients and quadrupole couplings", "method": {"name": "r²SCAN+U (U = 1 eV on Np)", "program": "dft", "known_error": "In our tests on 74 crystals, none a known magnet or with a U, 83 quadrupole couplings lay typically 10% from the measured ones, but small ones can be far off, and in four salts with nearly degenerate d orbitals Fe's Mössbauer splittings were mostly 1.6 to 3 times too large."}, "notes": ["The gradients are for atoms at rest. Vzz is the tensor's principal value of largest size. A coupling is the size of eQVzz/h, for the isotope's tabulated quadrupole moment Q (Stone, IAEA, INDC(NDS)-0833, 2021). A site's number counts its element's sites in the structure's order.", "Spin–orbit coupling is left out, which can move the gradients at and beside Np. In our tests it moved some heavy elements' by next to nothing, and Bi's in Bi₂Se₃ by over half.", "The gradients are those of the magnetic state, whose order, uneven filling of the orbitals or slight distortion can give a site a gradient or an asymmetry that the structure's symmetry forbids. Where it makes a site's atoms differ, the largest is given. An NQR line leaves out the hyperfine field of that order, which would split it.", "The remaining notes are on the crystal's structure and ground state.", "The ground state's moments on neptunium are the spins alone, without the orbital moments that spin–orbit coupling brings. The real moments on neptunium, and their order, may be quite different, or they may vanish.", "With spin–orbit coupling a gap in r²SCAN+U is usually too narrow, so it needn't be nearer the real one than the gap without.", "r²SCAN+U can choose the wrong magnetic order, or give one to a crystal that really has none.", "With a U, an order of the f orbitals can distort a crystal far more than it really does."], "caution": "The crystal's structure or ground state is in some doubt; see the notes after the results.", "structure": {"cell": {"a": 6.654, "b": 6.89, "c": 6.964}, "sites": [["Li", "2a", 0, 0, 0], ["Cd", "2a", 0, 0, 0.4963], ["Np", "2b", 0, 0.5, 0.2438], ["Np", "2b", 0, 0.5, 0.7532], ["O", "4d", 0.2193, 0, 0.2405], ["O", "4d", 0.2207, 0, 0.7547], ["O", "4e", 0, 0.3164, 0.9898], ["O", "4e", 0, 0.3173, 0.5058]], "relaxed_in": "r²SCAN+U (U = 1 eV on Np)", "starting_structure": "a calculated one from the Alexandria database"}, "values": {"sites": {"Li": {"Vzz_1e21_V_per_m2": -0.077, "asymmetry": 0.2, "Vzz_axis": "along b (towards a neighbouring O)", "isotope": "7Li", "quadrupole_coupling_size_MHz": 0.075, "highest_NQR_line_MHz": 0.038}, "Cd": {"Vzz_1e21_V_per_m2": -8.83, "asymmetry": 0.51}, "Np1": {"Vzz_1e21_V_per_m2": null}, "Np2": {"Vzz_1e21_V_per_m2": null}, "O1": {"Vzz_1e21_V_per_m2": 4.36, "asymmetry": 0.13, "isotope": "17O", "quadrupole_coupling_size_MHz": 2.7, "highest_NQR_line_MHz": 0.807}, "O2": {"Vzz_1e21_V_per_m2": 4.99, "asymmetry": 0.01, "isotope": "17O", "quadrupole_coupling_size_MHz": 3.09, "highest_NQR_line_MHz": 0.926}, "O3": {"Vzz_1e21_V_per_m2": -5.18, "asymmetry": 0.27, "isotope": "17O", "quadrupole_coupling_size_MHz": 3.2, "highest_NQR_line_MHz": 0.948}, "O4": {"Vzz_1e21_V_per_m2": -6.07, "asymmetry": 0.4, "isotope": "17O", "quadrupole_coupling_size_MHz": 3.76, "highest_NQR_line_MHz": 1.09}}}, "ground_state": {"method": "r²SCAN+U", "program": "dft", "energy_above_hull_meV_per_atom": 52, "magnetic_order": "antiferromagnetic", "kind_of_order_is_decided_in_this_method": false}, "notes_on_the_results": {"notes": ["In 10²¹ V/m², Vzz comes out as −92.6 (asymmetry 0.02) at Np1 and −115 (asymmetry 0.28) at Np2. That isn't given as a value, since the f shell may be partly filled, and this calculation can't be relied on for which of its orbitals are filled.", "The remaining notes are on the crystal's structure and ground state.", "The crystal's relaxation began in space group C2/m with 12 atoms in the primitive cell, and didn't keep that symmetry.", "The magnetic order is undecided, since the lowest states are too close to rank with confidence.", "The electrons with a U may settle in several states, and this is the lowest that a search found in this cell."]}, "run_times": {"this_property": ["r²SCAN+U single point with electric field gradients (24 atoms, 128 k-points, spin-polarised): 2.0 min on 16 vCPUs (Intel Xeon)."]}}